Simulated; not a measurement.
{"formula": "FeCu2", "space_group": "I4/mmm", "property": "optical response and colour of a metal", "method": {"name": "r²SCAN", "program": "dft", "known_error": "In our tests on 21 metals, its reflectance near 633 nm missed the measured one by 4 percentage points in the median, but by 19 to 28 in copper, TiN and AuAl₂, and in an earlier test by 38 in VN."}, "notes": ["The spectrum is that of independent particles, without local fields or spin–orbit coupling. The free electrons' damping isn't calculated, but taken as 0.1 eV. The transitions between bands are smeared by 0.1 eV, and their lifetimes, which would smooth peaks and dips, are left out.", "A reflectance is a flat surface's at normal incidence, and the colour is that of its mirror reflection in daylight. They and ε are means over polarisations. The film is free-standing and has that mean ε, and the sunlight is AM1.5G. The sphere is far smaller than the wavelength, and a value for a range is a mean over photon energy. The dip is the lowest clear local minimum from 390 to 750 nm, and its place is only rough.", "r²SCAN puts the filled d bands of Cu too high, so any transitions from them begin too low, in a true metal by some tenths of an eV. These are the figures of the magnetic order that is given, and can change much with that order. The plasma energy and colour can be far off if the moments are false.", "The lowest plasmon is taken as the first energy at which ε₁ rises through zero with an ε₂ under 2, or under 5 if that zero is sharp. The strongest peak of energy loss can lie far higher. Over 8 eV ε₁ often grazes zero, so the plasmon can be many eV wide, and another zero could have counted. Its energy hasn't been tested against measurement.", "The remaining notes are on the crystal's structure and ground state.", "r²SCAN puts the magnetic metals Cr, Fe and Co too low in energy beside many of their compounds, so one that has been made can seem unstable, most of all where that element is among its competing phases.", "r²SCAN can give a metal moments that are too large, or that the real one lacks, and can choose the wrong order."], "structure": {"cell": {"a": 2.517, "c": 11.052}, "sites": [["Fe", "2a", 0, 0, 0], ["Cu", "4e", 0, 0, 0.3317]], "relaxed_in": "r²SCAN", "starting_structure": "a calculated one from the Alexandria database"}, "values": {"unscreened_plasma_energy_of_free_electrons_eV": 7.31, "polarisation_of_plasmon_and_onset": "none, as they are those of the mean ε", "lowest_plasmon_eV": 11.32, "interband_onset_eV": null, "reflectance_percent": {"450 nm": 46, "550 nm": 52, "633 nm": 55, "650 nm": 57}, "permittivity_at_633_nm": {"ε1": -4.7, "ε2": 10}, "dip_in_reflectance": {"wavelength_nm": 460, "reflectance_percent": 46}, "interband_ε2": {"0.5 eV": 66, "0.75 eV": 30, "1 eV": 17, "1.25 eV": 9.8, "1.5 eV": 7.8, "2 eV": 10, "3 eV": 13, "5 eV": 5.5}, "plasmonic_quality_−ε1/ε2_at_633_nm": 0.45, "colour_CIELAB": {"L*": 77, "a*": 0, "b*": 5, "C*": 5}, "sunlight_absorbed_by_an_opaque_piece_percent": 30, "daylight_through_a_10_nm_film_percent": 34, "width_of_hyperbolic_range_eV": 0.0, "absorption_of_a_small_sphere_in_water_um2_per_um3": {"400 to 700 nm": 22, "700 to 1350 nm": 4.1}, "mean_interband_ε2_from_800_to_2500_nm": 21}, "ground_state": {"method": "r²SCAN", "program": "dft", "energy_above_hull_meV_per_atom": 100, "magnetic_order": "ferromagnetic"}, "notes_on_the_results": {"notes": ["With the transitions between bands, the lowest plasmon lies at 11.32 eV, where the mean ε₁ rises through zero and ε₂, with the free electrons' part, is 1.6.", "Up to 8 eV, the mean ε₂ of the transitions between bands has a local peak of 13 at 3.0 eV. It is already over 1 at 0.3 eV, the lowest energy that is looked at, so no onset is given. A clear window, in which it stays under 1 just above the plasmon, is looked for only where the plasmon lies under 5 eV.", "At 633 nm, depending on the polarisation, it reflects 54% across c and 56% along c, a contrast of 2 points.", "The absorption of a small sphere of it in water has no strong, clear peak between 0.5 and 5 eV, but rises to 87 μm² per μm³ by 5 eV. The sphere's plasmon needs ε₁ near −3.5 and a small ε₂.", "From 2.66 eV to 3.20 eV, ε₁ is negative for one polarisation and positive for another. But to count as hyperbolic it has to be larger in size than ε₂ in both, and no such range is 0.05 eV wide. Within that stretch it comes nearest at 3.04 eV, where ε is −3.6 + 14i across c and 0.95 + 12i along c."]}, "run_times": {"this_property": ["r²SCAN single point with independent-particle optics (3 atoms, 6,400 k-points, 3,200-point k-mesh for the optics, 48 bands, k·p interpolation between the k-points, spin-polarised): 3.4 min on 4 vCPUs (Intel Xeon)."]}}